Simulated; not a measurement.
{"formula": "La3ZnO6", "space_group": "Cmc2_1", "property": "Raman spectrum", "method": {"name": "harmonic modes at Γ, from force constants by displacements in r²SCAN", "program": "The DFT code, with our own scripts for the modes and their symmetries", "known_error": "In our tests on 8 metals, half of 23 measured Raman lines were met within 2.1%, but three were 13 to 15% off."}, "notes": ["Only a few kinds of bond are examined in naming a mode's motion, so it may also stretch others.", "The lines' areas aren't calculated.", "Scattering by magnons is left out.", "The k-points can move a metal's low modes far: in our tests a denser mesh raised one by half in one metal, and made a large imaginary one real in another.", "Wavevectors q are in the reciprocal axes of the conventional cell.", "The remaining notes are on the crystal's structure and ground state.", "r²SCAN can give a metal moments that are too large, or that the real one lacks, and can choose the wrong order."], "caution": "Some of these results are doubtful; see the notes after them.", "values": {"lines_allowed_by_symmetry": 57, "strongest_line_cm-1": null, "strongest_line_percent_of_area": null, "strongest_line_efficiency_1e-9_per_cm_per_sr": null, "total_efficiency_1e-9_per_cm_per_sr": null, "lines": [{"frequency_cm-1": 58, "symmetry": "A2", "kinetic_energy_and_motion": "La 74%, Zn 15%"}, {"frequency_cm-1": 81, "symmetry": "A1", "kinetic_energy_and_motion": "O 56%, La 44%; stretches La–O"}, {"frequency_cm-1": 89, "symmetry": "B1", "kinetic_energy_and_motion": "La 89%"}, {"frequency_cm-1": 99, "symmetry": "B1", "kinetic_energy_and_motion": "La 87%"}, {"frequency_cm-1": 99, "symmetry": "B2", "kinetic_energy_and_motion": "La 92%"}, {"frequency_cm-1": 105, "symmetry": "A2", "kinetic_energy_and_motion": "La 93%"}, {"frequency_cm-1": 106, "symmetry": "A1", "kinetic_energy_and_motion": "Zn 55%, La 35%"}, {"frequency_cm-1": 110, "symmetry": "A1", "kinetic_energy_and_motion": "La 85%"}, {"frequency_cm-1": 117, "symmetry": "A2", "kinetic_energy_and_motion": "La 64%, Zn 24%"}, {"frequency_cm-1": 119, "symmetry": "B2", "kinetic_energy_and_motion": "La 91%"}, {"frequency_cm-1": 126, "symmetry": "A1", "kinetic_energy_and_motion": "La 74%, Zn 17%"}, {"frequency_cm-1": 126, "symmetry": "B2", "kinetic_energy_and_motion": "Zn 55%, La 23%, O 22%; shifts ZnO₄ groups"}, {"frequency_cm-1": 127, "symmetry": "B2", "kinetic_energy_and_motion": "Zn 69%, O 20%; shifts ZnO₄ groups"}, {"frequency_cm-1": 130, "symmetry": "A2", "kinetic_energy_and_motion": "La 75%"}, {"frequency_cm-1": 140, "symmetry": "A1", "kinetic_energy_and_motion": "La 51%, O 37%"}, {"frequency_cm-1": 141, "symmetry": "B1", "kinetic_energy_and_motion": "Zn 48%, La 38%"}, {"frequency_cm-1": 154, "symmetry": "A2", "kinetic_energy_and_motion": "La 61%, Zn 31%"}, {"frequency_cm-1": 158, "symmetry": "B2", "kinetic_energy_and_motion": "La 91%"}, {"frequency_cm-1": 161, "symmetry": "A1", "kinetic_energy_and_motion": "Zn 51%, O 26%, La 23%"}, {"frequency_cm-1": 170, "symmetry": "B2", "kinetic_energy_and_motion": "O 59%, La 38%; stretches La–O"}, {"frequency_cm-1": 171, "symmetry": "B1", "kinetic_energy_and_motion": "O 57%, La 38%; stretches La–O"}, {"frequency_cm-1": 183, "symmetry": "A2", "kinetic_energy_and_motion": "O 79%, La 19%; stretches La–O"}, {"frequency_cm-1": 189, "symmetry": "B2", "kinetic_energy_and_motion": "La 54%, O 36%"}, {"frequency_cm-1": 193, "symmetry": "B1", "kinetic_energy_and_motion": "O 51%, La 45%; stretches La–O"}, {"frequency_cm-1": 196, "symmetry": "A1", "kinetic_energy_and_motion": "La 80%, O 16%"}, {"frequency_cm-1": 220, "symmetry": "A2", "kinetic_energy_and_motion": "O 95%; turns ZnO₄ groups"}, {"frequency_cm-1": 241, "symmetry": "A1", "kinetic_energy_and_motion": "O 84%; stretches La–O"}, {"frequency_cm-1": 243, "symmetry": "B1", "kinetic_energy_and_motion": "O 79%, La 15%; stretches La–O"}, {"frequency_cm-1": 247, "symmetry": "B2", "kinetic_energy_and_motion": "O 79%; stretches La–O"}, {"frequency_cm-1": 258, "symmetry": "A1", "kinetic_energy_and_motion": "O 84%; stretches La–O"}, {"frequency_cm-1": 261, "symmetry": "B2", "kinetic_energy_and_motion": "O 83%; stretches La–O"}, {"frequency_cm-1": 272, "symmetry": "B1", "kinetic_energy_and_motion": "O 91%; stretches La–O"}, {"frequency_cm-1": 276, "symmetry": "B1", "kinetic_energy_and_motion": "O 97%; stretches La–O"}, {"frequency_cm-1": 278, "symmetry": "A2", "kinetic_energy_and_motion": "O 97%; stretches La–O"}, {"frequency_cm-1": 281, "symmetry": "A1", "kinetic_energy_and_motion": "O 91%; stretches La–O"}, {"frequency_cm-1": 289, "symmetry": "A2", "kinetic_energy_and_motion": "O 95%; stretches La–O"}, {"frequency_cm-1": 293, "symmetry": "B1", "kinetic_energy_and_motion": "O 96%; turns ZnO₄ groups"}, {"frequency_cm-1": 316, "symmetry": "A1", "kinetic_energy_and_motion": "O 95%; stretches La–O"}, {"frequency_cm-1": 324, "symmetry": "A1", "kinetic_energy_and_motion": "O 87%"}, {"frequency_cm-1": 328, "symmetry": "A2", "kinetic_energy_and_motion": "O 99%; turns ZnO₄ groups"}, {"frequency_cm-1": 333, "symmetry": "B2", "kinetic_energy_and_motion": "O 96%; stretches Zn–O antisymmetrically"}, {"frequency_cm-1": 334, "symmetry": "B1", "kinetic_energy_and_motion": "O 98%; stretches La–O"}, {"frequency_cm-1": 336, "symmetry": "A2", "kinetic_energy_and_motion": "O 97%"}, {"frequency_cm-1": 341, "symmetry": "B2", "kinetic_energy_and_motion": "O 96%; stretches La–O"}, {"frequency_cm-1": 356, "symmetry": "B2", "kinetic_energy_and_motion": "O 92%; stretches La–O"}, {"frequency_cm-1": 356, "symmetry": "A1", "kinetic_energy_and_motion": "O 96%; stretches La–O"}, {"frequency_cm-1": 395, "symmetry": "B1", "kinetic_energy_and_motion": "O 92%; stretches Zn–O antisymmetrically"}, {"frequency_cm-1": 425, "symmetry": "A2", "kinetic_energy_and_motion": "O 92%; stretches Zn–O antisymmetrically"}, {"frequency_cm-1": 444, "symmetry": "B2", "kinetic_energy_and_motion": "O 94%; stretches Zn–O"}, {"frequency_cm-1": 450, "symmetry": "A1", "kinetic_energy_and_motion": "O 97%; stretches La–O"}, {"frequency_cm-1": 458, "symmetry": "B2", "kinetic_energy_and_motion": "O 91%; stretches Zn–O antisymmetrically"}, {"frequency_cm-1": 483, "symmetry": "B1", "kinetic_energy_and_motion": "O 97%; stretches La–O"}, {"frequency_cm-1": 491, "symmetry": "A1", "kinetic_energy_and_motion": "O 88%; stretches Zn–O antisymmetrically"}, {"frequency_cm-1": 492, "symmetry": "A2", "kinetic_energy_and_motion": "O 98%; stretches La–O"}, {"frequency_cm-1": 492, "symmetry": "B2", "kinetic_energy_and_motion": "O 98%; stretches La–O"}, {"frequency_cm-1": 502, "symmetry": "A1", "kinetic_energy_and_motion": "O 99%; stretches Zn–O"}, {"frequency_cm-1": 552, "symmetry": "B2", "kinetic_energy_and_motion": "O 97%; stretches La–O"}], "optical_modes_by_where_symmetry_allows_them": {"Raman": "13A2", "Raman and infrared": "16A1 + 12B1 + 16B2"}}, "structure": {"cell": {"a": 9.515, "b": 11.753, "c": 5.7}, "sites": [["La", "4a", 0, 0.106, 0], ["La", "8b", 0.1978, 0.389, 0.0403], ["Zn", "4a", 0, 0.3054, 0.5737], ["O", "4a", 0, 0.2892, 0.2422], ["O", "4a", 0, 0.4629, 0.7069], ["O", "8b", 0.1551, 0.2393, 0.7533], ["O", "8b", 0.1574, 0.0118, 0.2729]], "relaxed_in": "r²SCAN", "starting_structure": "a calculated one from the Alexandria database"}, "ground_state": {"method": "r²SCAN", "program": "dft", "energy_above_hull_meV_per_atom": 89, "magnetic_order": "ferromagnetic"}, "notes_on_the_results": {"notes": ["In r²SCAN the crystal has no gap, so any laser would be in resonance.", "Its harmonic spectrum, by frozen waves, has a mode of 22i cm⁻¹ at q = (1/2, 1/2, 1/2), so the crystal may distort at 0 K, and all of this is for the undistorted structure. r²SCAN can invent an imaginary mode in a magnetic metal: in our test it gave a stable ferromagnet (hcp Co) a large one, in two programs.", "The remaining notes are on the crystal's structure and ground state.", "The crystal's carriers and moments are those of holes in its anions' p bands. A functional without exact exchange spreads such holes too far, and so can a hybrid on the same symmetric structure. A real crystal would probably trap them, on single anions or in bonds between two, and not be a magnetic metal."]}, "run_times": {"this_property": ["r²SCAN finite-difference Γ-point phonons with their ground state (20 atoms, 288 k-points, spin-polarised): 69 min on 16 vCPUs (Intel Xeon)."]}}